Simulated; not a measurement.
{"formula": "Rb2ReBr2Cl4", "space_group": "I4/mmm", "property": "refractive index and optical absorption", "method": {"name": "r²SCAN+rVV10 by independent particles, moved to HSE06's gap, without excitons, local fields, phonons or spin–orbit coupling", "program": "dft", "known_error": "We have no test on magnets, and in our tests on 54 other crystals with direct gaps over 1.2 eV, it missed the refractive index measured below the gap by 3% on average."}, "notes": ["In a magnet one shift for all transitions is crude, and those within an ion's own shell, which colour many such crystals, are missing. If p, d or f levels of Re form a band edge, spin–orbit coupling mixes them, which can brighten a weak or forbidden transition, though not one that parity forbids.", "Spin–orbit coupling, which is left out, may change the gap and this spectrum.", "The onsets share the error of HSE06's gap. In our one test on a magnet of a 4d or 5d metal HSE06's gap was about 2 eV wider than the measured one, and in 44 magnetic insulators of 3d metals it missed by 0.7 eV on average.", "The remaining notes are on the crystal's structure and ground state.", "Without a U, the gap in r²SCAN+rVV10 of a compound with moments on an open d shell can be several times too narrow.", "With spin–orbit coupling a gap in r²SCAN+rVV10 is usually too narrow, so it needn't be nearer the real one than the gap without.", "The magnetic orders were compared without spin–orbit coupling, which is strong on Re, and can change which is lowest.", "r²SCAN+rVV10 can choose the wrong magnetic order, or give one to a crystal that really has none."], "structure": {"cell": {"a": 7.136, "c": 10.05}, "sites": [["Rb", "4d", 0, 0.5, 0.25], ["Re", "2a", 0, 0, 0], ["Br", "4e", 0, 0, 0.2505], ["Cl", "8h", 0.2342, 0.2342, 0]], "relaxed_in": "r²SCAN+rVV10", "starting_structure": "a calculated one from the Alexandria database"}, "values": {"refractive_index_at_long_wavelengths": 1.89, "electronic_permittivity": 3.58, "refractive_index_at_589_nm": 1.96, "refractive_index_at_589_nm_by_polarisation": {"across c": 1.93, "along c": 2.03}, "birefringence_at_long_wavelengths": 0.076, "birefringence_at_589_nm": 0.101, "abbe_number": 15, "onset_of_direct_absorption_at_1_per_μm_eV": 3.18, "onset_above_band_gap_eV": 0.27, "onset_of_direct_absorption_at_10_per_μm_eV": 3.23, "direct_absorption_at_589_nm_per_μm": 0, "efficiency_of_an_ideal_solar_cell_0.5_μm_thick_by_direct_absorption_percent": 1.5}, "ground_state": {"method": "r²SCAN+rVV10", "program": "dft", "energy_above_hull_meV_per_atom": 4, "magnetic_order": "antiferromagnetic"}, "notes_on_the_results": {"notes": ["Every transition is moved up by 1.06 eV, which makes the least direct gap 3.03 eV, as in HSE06. The band gap in HSE06 is 2.91 eV, and without phonons nothing is absorbed between the two.", "The transition across r²SCAN+rVV10's least direct gap is forbidden or nearly so: its Kane energy 2|p|²/m is under 0.01 eV. The first transition at that point whose mean Kane energy is 1 eV or more lies 2.73 eV higher.", "The polarisations' onsets lie close together: their spread, from where one reaches 1 per μm to where all do, is 0.01 eV.", "Up to 10 eV, the mean ε₂, smoothed by 0.1 eV, has 7 peaks, of which the lowest in energy and the most prominent are 1.8 at 3.3 eV, 2.9 at 4.5 eV, 2.6 at 6.4 eV and 2.8 at 7.6 eV.", "Sunlight (AM1.5G) offers 2.4 mA/cm² above the band gap of 2.91 eV, of which a film 500 nm thick on a mirror, with no reflection at its front, absorbs 0.6 by direct transitions. With only the radiative loss of a perfect absorber with that gap, a film's efficiency would be 1.5%."]}, "run_times": {"this_property": ["HSE06 single point with band energies (18 atoms, 18 k-points, bands at 7 k-points, spin-polarised): 17 s on 16 vCPUs (AMD EPYC).", "r²SCAN+rVV10 single point with independent-particle optics (18 atoms, 72 k-points, 176 bands, k·p interpolation between the k-points, spin-polarised): 22 s on 16 vCPUs (AMD EPYC).", "r²SCAN+rVV10 single point with independent-particle optics (18 atoms, 72 k-points, 1 k-point for the optics, 44 empty bands, spin-polarised): 35 s on 16 vCPUs (Intel Xeon).", "Together these used 20 vCPU-minutes."]}}